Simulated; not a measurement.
{"material": "amorphous SiZrO₄ on Si", "family": "amorphous insulators on silicon, germanium and other cubic channels", "design": {"channel": "Si", "host": "Si", "guest": "Zr", "share": 0.5, "nitrogen": 0}, "what": "one cell of amorphous SiZrO₄", "formula": "Zr18O72Si18", "method": "Quenched from the melt with the learned potential PET-MAD, which also gave the vibrations, and relaxed with its cell in r²SCAN (our DFT code). The gap with vibrations is from one snapshot, so its difference from the gap at rest is noisy. A gap is at Γ. It passes over one filled level for every 20 anions, and up to as many empty ones that are spread over fewer than ten atoms. The optical permittivity is from r²SCAN in VASP.", "check_against_measurements": {"summary": "This method failed its check, against internal photoemission from one group on 12 channels and photoemission from seven groups on silicon. Between channels, a change in the insulator's conduction edge over the channel's valence edge was 0.68 eV off (root mean square), where 0.5 was allowed and predicting no change gives 0.70. A change of insulator was 0.69 eV off for electrons, against 0.64, and 0.87 for holes, against 0.92. Without silica, both were about twice as far off as predicting no change. Against internal photoemission, the conduction edges of insulators other than silica lay 0.5 eV too low on silicon, on average, and 0.5 eV too high on germanium. Barriers for holes were 0.7 eV too high on average, and Al₂O₃'s and HfO₂'s on silicon 0.9 to 2.3 eV too high. Nine of the alloy channels weren't compared, SiGe among them. The channel's gap, which the barrier for electrons subtracts, is unchecked, as are the density, the permittivity and the bonds.", "properties": {}}, "caveats": ["By our own rule, a cell is partly crystallised if its cations' strongest Bragg peak is over half a perfect crystal's. Glassy ones have 0.15 to 0.4 of it, and some lie between.", "The hybrid's gaps of these glasses can miss those of real films by about 2 eV either way. Silica's is 9.9 eV against a measured 8.9 (Afanas'ev and Stesmans, 2000)."], "quench_ps": 13.8, "partly_crystallised": false, "density_g_cm3": 3.539, "optical_permittivity_zz": 3.115, "gap_ev": {"r2scan": 4.764, "hse06": 5.935, "dielectric_dependent_pbe0": 7.431, "dielectric_dependent_pbe0_with_vibrations": 7.317}, "cations": {"Si": {"anions_around": 4.056, "median_bond_angstrom": 1.623}, "Zr": {"anions_around": 5.889, "median_bond_angstrom": 2.11}}, "largest_force_left_ev_angstrom": 0.055, "structure_from_learned_potential": {"lattice_angstrom": [[11.564, 0.0, 0.0], [0.0, 11.564, 0.0], [0.0, 0.0, 11.564]], "sites_fractional": [["O", 0.0911, 0.4347, 0.9166], ["O", 0.384, 0.7619, 0.2996], ["O", 0.0839, 0.6471, 0.083], ["O", 0.0189, 0.102, 0.2054], ["O", 0.3626, 0.0984, 0.8734], ["O", 0.2548, 0.1095, 0.1093], ["Zr", 0.6319, 0.253, 0.1463], ["Zr", 0.8216, 0.7571, 0.222], ["Zr", 0.5129, 0.5128, 0.7624], ["O", 0.9047, 0.3427, 0.9921], ["Zr", 0.2451, 0.4801, 0.863], ["O", 0.2005, 0.7356, 0.9057], ["O", 0.1987, 0.3445, 0.3399], ["Zr", 0.7605, 0.1589, 0.6934], ["Zr", 0.4182, 0.0921, 0.0467], ["O", 0.9124, 0.8975, 0.3357], ["Si", 0.7534, 0.6788, 0.8351], ["O", 0.2531, 0.7896, 0.1304], ["O", 0.8303, 0.6204, 0.1288], ["O", 0.1509, 0.011, 0.891], ["Si", 0.6328, 0.1229, 0.4191], ["Si", 0.3826, 0.0458, 0.3583], ["Si", 0.978, 0.797, 0.4117], ["O", 0.6498, 0.2555, 0.3567], ["O", 0.2725, 0.5402, 0.0569], ["O", 0.344, 0.3385, 0.1119], ["Si", 0.483, 0.4684, 0.4621], ["O", 0.3433, 0.5821, 0.751], ["O", 0.6416, 0.6229, 0.7677], ["O", 0.6694, 0.7193, 0.2913], ["Si", 0.1591, 0.5501, 0.1512], ["O", 0.5305, 0.2276, 0.9886], ["O", 0.1427, 0.4622, 0.6971], ["O", 0.1183, 0.8163, 0.427], ["Zr", 0.8122, 0.476, 0.0412], ["O", 0.6682, 0.1276, 0.5552], ["Si", 0.9596, 0.7749, 0.6752], ["O", 0.3952, 0.9179, 0.0401], ["O", 0.0336, 0.8921, 0.7066], ["Si", 0.0745, 0.5521, 0.614], ["O", 0.9205, 0.106, 0.6331], ["O", 0.1025, 0.2317, 0.0256], ["O", 0.2786, 0.3262, 0.804], ["Zr", 0.5181, 0.6483, 0.2701], ["Zr", 0.7712, 0.0241, 0.9812], ["Si", 0.9799, 0.1431, 0.5076], ["Si", 0.2968, 0.2846, 0.4156], ["O", 0.8107, 0.9182, 0.1244], ["O", 0.0873, 0.0586, 0.4926], ["O", 0.9222, 0.789, 0.541], ["Zr", 0.9961, 0.048, 0.7951], ["O", 0.7128, 0.1931, 0.8638], ["Si", 0.2585, 0.0417, 0.8062], ["Zr", 0.1939, 0.9362, 0.563], ["O", 0.7023, 0.7752, 0.9255], ["O", 0.3092, 0.1659, 0.3351], ["O", 0.2693, 0.7664, 0.5843], ["O", 0.7015, 0.0386, 0.3355], ["O", 0.4991, 0.0875, 0.4204], ["O", 0.0259, 0.2389, 0.8122], ["O", 0.8474, 0.7453, 0.7525], ["O", 0.5787, 0.3552, 0.7869], ["Zr", 0.2515, 0.6808, 0.4152], ["Si", 0.0284, 0.3116, 0.9381], ["O", 0.3893, 0.9679, 0.242], ["O", 0.5041, 0.4743, 0.5973], ["O", 0.4882, 0.5139, 0.1591], ["O", 0.5968, 0.9954, 0.974], ["O", 0.5077, 0.1523, 0.1869], ["O", 0.9466, 0.0636, 0.9642], ["O", 0.6075, 0.4792, 0.3891], ["Si", 0.7099, 0.3856, 0.3541], ["Zr", 0.5399, 0.8333, 0.9641], ["O", 0.7343, 0.3972, 0.2166], ["O", 0.8169, 0.0166, 0.8001], ["O", 0.4527, 0.7801, 0.8301], ["O", 0.3157, 0.9746, 0.4582], ["O", 0.6681, 0.3793, 0.0021], ["O", 0.948, 0.497, 0.588], ["O", 0.9393, 0.6887, 0.3337], ["Zr", 0.1961, 0.2738, 0.1795], ["O", 0.1048, 0.4233, 0.1536], ["O", 0.7615, 0.1445, 0.1163], ["Si", 0.3938, 0.4639, 0.0703], ["O", 0.0551, 0.6707, 0.6877], ["Zr", 0.8595, 0.0478, 0.2599], ["O", 0.1502, 0.5721, 0.5009], ["O", 0.8108, 0.3173, 0.6484], ["O", 0.4191, 0.5859, 0.4174], ["O", 0.0634, 0.8698, 0.0518], ["O", 0.4281, 0.4723, 0.9327], ["Zr", 0.1666, 0.2843, 0.6847], ["Si", 0.1508, 0.7634, 0.0372], ["Zr", 0.0938, 0.0418, 0.0648], ["Si", 0.8944, 0.374, 0.5529], ["O", 0.8214, 0.395, 0.4348], ["Si", 0.6192, 0.291, 0.9009], ["O", 0.2643, 0.2647, 0.5483], ["O", 0.2056, 0.5983, 0.2725], ["O", 0.292, 0.9306, 0.7259], ["O", 0.1774, 0.1022, 0.7022], ["O", 0.8899, 0.147, 0.405], ["O", 0.4955, 0.76, 0.1243], ["Si", 0.3778, 0.8414, 0.1711], ["O", 0.4195, 0.3543, 0.415], ["Zr", 0.2996, 0.7542, 0.7618], ["O", 0.8114, 0.5688, 0.8988], ["O", 0.0091, 0.2841, 0.5406]]}, "structure_after_r2scan": {"lattice_angstrom": [[11.679, -0.309, 0.178], [-0.309, 11.402, -0.322], [0.178, -0.322, 11.646]], "sites_fractional": [["O", 0.0409, 0.4407, 0.9322], ["O", 0.3812, 0.7704, 0.287], ["O", 0.0779, 0.6419, 0.1027], ["O", 0.0278, 0.121, 0.1994], ["O", 0.3614, 0.1215, 0.8799], ["O", 0.2442, 0.1138, 0.1215], ["Zr", 0.6735, 0.2424, 0.1002], ["Zr", 0.8331, 0.7356, 0.2186], ["Zr", 0.4927, 0.5511, 0.769], ["O", 0.8827, 0.3044, 0.0005], ["Zr", 0.2142, 0.4986, 0.8742], ["O", 0.1848, 0.7069, 0.9093], ["O", 0.2057, 0.3104, 0.3433], ["Zr", 0.7675, 0.1487, 0.6944], ["Zr", 0.4075, 0.1435, 0.0528], ["O", 0.9295, 0.8887, 0.3287], ["Si", 0.7575, 0.702, 0.831], ["O", 0.2652, 0.7875, 0.1129], ["O", 0.8356, 0.5921, 0.1188], ["O", 0.1543, 0.0104, 0.8886], ["Si", 0.6409, 0.0978, 0.4363], ["Si", 0.394, 0.031, 0.3739], ["Si", 0.9842, 0.7909, 0.406], ["O", 0.6336, 0.2387, 0.4229], ["O", 0.2454, 0.5185, 0.0679], ["O", 0.3318, 0.3222, 0.0994], ["Si", 0.4915, 0.4929, 0.4658], ["O", 0.3135, 0.5846, 0.7526], ["O", 0.6398, 0.6475, 0.778], ["O", 0.6731, 0.7122, 0.2733], ["Si", 0.1428, 0.5438, 0.1701], ["O", 0.5302, 0.2677, 0.9813], ["O", 0.1154, 0.4665, 0.7085], ["O", 0.1217, 0.8085, 0.4333], ["Zr", 0.8587, 0.486, 0.9889], ["O", 0.6812, 0.0795, 0.5658], ["Si", 0.9584, 0.7791, 0.6623], ["O", 0.4042, 0.9444, 0.0382], ["O", 0.0439, 0.8951, 0.6944], ["Si", 0.0741, 0.5502, 0.61], ["O", 0.9331, 0.0961, 0.632], ["O", 0.1003, 0.2307, 0.0139], ["O", 0.2383, 0.3378, 0.8217], ["Zr", 0.5125, 0.6619, 0.2497], ["Zr", 0.7856, 0.977, 0.9845], ["Si", 0.9922, 0.1342, 0.5088], ["Si", 0.3074, 0.2862, 0.4271], ["O", 0.8293, 0.8905, 0.1309], ["O", 0.106, 0.0626, 0.4945], ["O", 0.9195, 0.7891, 0.5324], ["Zr", 0.9971, 0.0467, 0.7937], ["O", 0.6857, 0.2213, 0.8291], ["Si", 0.2631, 0.0549, 0.809], ["Zr", 0.1957, 0.9414, 0.5723], ["O", 0.7138, 0.8006, 0.9311], ["O", 0.3528, 0.162, 0.3796], ["O", 0.2661, 0.7681, 0.5927], ["O", 0.7153, 0.0369, 0.3339], ["O", 0.5177, 0.0301, 0.4262], ["O", 0.0114, 0.232, 0.8124], ["O", 0.8454, 0.7741, 0.7444], ["O", 0.5614, 0.4011, 0.7893], ["Zr", 0.262, 0.6877, 0.4216], ["Si", 0.01, 0.2974, 0.9441], ["O", 0.3828, 0.9793, 0.243], ["O", 0.4912, 0.5205, 0.6016], ["O", 0.4651, 0.5214, 0.148], ["O", 0.6197, 0.0062, 0.9581], ["O", 0.5375, 0.1593, 0.1605], ["O", 0.9542, 0.0351, 0.9638], ["O", 0.6199, 0.4695, 0.4119], ["Si", 0.697, 0.3564, 0.3745], ["Zr", 0.5319, 0.8561, 0.9554], ["O", 0.7098, 0.3451, 0.2357], ["O", 0.822, 0.0244, 0.8065], ["O", 0.4441, 0.7672, 0.8272], ["O", 0.3168, 0.951, 0.4593], ["O", 0.6963, 0.4053, 0.9776], ["O", 0.9516, 0.495, 0.567], ["O", 0.9439, 0.6748, 0.3299], ["Zr", 0.1548, 0.265, 0.1873], ["O", 0.0761, 0.4189, 0.1805], ["O", 0.781, 0.1097, 0.1132], ["Si", 0.3729, 0.4551, 0.0637], ["O", 0.045, 0.6745, 0.6788], ["Zr", 0.8658, 0.0378, 0.2574], ["O", 0.1696, 0.566, 0.51], ["O", 0.817, 0.3075, 0.6387], ["O", 0.4398, 0.608, 0.4082], ["O", 0.0698, 0.8589, 0.0591], ["O", 0.396, 0.4909, 0.9295], ["Zr", 0.1527, 0.2899, 0.6844], ["Si", 0.1509, 0.7508, 0.0437], ["Zr", 0.0977, 0.0323, 0.0591], ["Si", 0.8972, 0.3641, 0.5402], ["O", 0.8257, 0.3719, 0.4248], ["Si", 0.6142, 0.3278, 0.8845], ["O", 0.2658, 0.2867, 0.5603], ["O", 0.2023, 0.5995, 0.283], ["O", 0.3001, 0.939, 0.7314], ["O", 0.1858, 0.1071, 0.7064], ["O", 0.9086, 0.1295, 0.4056], ["O", 0.5001, 0.7827, 0.114], ["Si", 0.3813, 0.8559, 0.1637], ["O", 0.4116, 0.3832, 0.4193], ["Zr", 0.2874, 0.758, 0.7635], ["O", 0.8327, 0.5995, 0.8733], ["O", 0.0156, 0.2813, 0.5384]]}, "run_times": ["r²SCAN and HSE06 on the channel's crystal in our DFT code (8 atoms): 26 s on 16 vCPUs (Intel Xeon).", "melt, quench and vibrations of the glass with PET-MAD, 6 runs (108 atoms): 3,154 to 3,234 s each on 4 vCPUs (AMD EPYC).", "r²SCAN relaxation of the glass in our DFT code, 6 runs (108 atoms): 109 to 678 s each on 16 vCPUs (AMD EPYC, Intel Xeon).", "levels of the glass in our DFT code, once with HSE06 and twice with dielectric-dependent PBE0, 6 runs (108 atoms): 219 to 726 s each on 16 vCPUs (AMD EPYC, Intel Xeon).", "melt and quench of the insulator on the channel with PET-MAD, 10 runs (224 atoms): 966 to 2,004 s each on 16 vCPUs (AMD EPYC, Intel Xeon).", "r²SCAN relaxation of the stack in our DFT code, 10 runs (224 atoms): 88 to 419 s each on 16 vCPUs (AMD EPYC, Intel Xeon)."]}